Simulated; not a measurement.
{"formula": "Sr3YFe2O9", "space_group": "P-3m1", "property": "magnetic moments under pressure", "method": {"name": "r²SCAN+U (U = 2.5 eV on Fe), from cells of slightly less and more volume with the shape and atoms relaxed, at 0 K", "program": "dft", "known_error": "In our tests of r²SCAN on three strongly magnetic metals, the net moment's fall with pressure was within 12% of the measured one in two of them, but three times too small in YFe₂, and in 29 crystals whose d ln m/d ln V was 1 or more, another meta-GGA found no magnetic order in half, and typically differed by a factor of two in the rest."}, "notes": ["The remaining notes are on the crystal's structure and ground state.", "r²SCAN+U can choose the wrong magnetic order, or give one to a crystal that really has none."], "caution": "The crystal's structure or ground state is in some doubt; see the notes after the results.", "values": {"log_moment_slope_with_log_volume": 0.46, "hydrostatic_bulk_modulus_GPa": 131}, "structure": {"cell": {"a": 5.587, "c": 6.997}, "sites": [["Sr", "1a", 0, 0, 0], ["Sr", "2d", "1/3", "2/3", 0.3046], ["Y", "1b", 0, 0, 0.5], ["Fe", "2d", "1/3", "2/3", 0.8387], ["O", "3e", 0.5, 0, 0], ["O", "6i", 0.1764, 0.8236, 0.6897]], "relaxed_in": "r²SCAN+U (U = 2.5 eV on Fe)", "starting_structure": "a calculated one from the Alexandria database"}, "ground_state": {"method": "r²SCAN+U", "program": "dft", "energy_above_hull_meV_per_atom": 77, "magnetic_order": "ferromagnetic"}, "notes_on_the_results": {"notes": ["With 2% less and more volume (steps of 0.02 in ln V), and the shape and atoms relaxed, in the same magnetic order, the pressure changes by +2.78 and −2.46 GPa, which is a bulk modulus of 131 GPa. Each 1% of volume changes a by 0.27% and c by 0.47%.", "The integral of the spin density's size, which is 0.55 μB per atom, changes by −0.91% when squeezed and by +0.93% when stretched, so d ln m/d ln V is 0.46. The net moment doesn't change.", "The remaining notes are on the crystal's structure and ground state.", "The Fe ions lie on a symmetry axis and, by a rough count from the net moment, may have their d level partly filled, and no run started from a Jahn–Teller distortion that alternates from ion to ion. So r²SCAN+U could have missed a gap that needs such a distortion, or an order of the orbitals or charges.", "The crystal comes out as a metal with its U, which suits insulators: a U favours moments, and an order of charges or orbitals that would open a gap can be missed."]}, "run_times": {"this_property": ["r²SCAN+U relaxation in a fixed cell, 7 runs (15 atoms, 525 k-points, spin-polarised): from 24 s to 80 s (both of those: 4 steps) on 16 vCPUs, summing to 5.3 min."]}}